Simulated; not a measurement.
{"formula": "SrCo4Si6", "space_group": "I-42m", "property": "orbital make-up of the electronic states", "method": {"name": "r²SCAN, with Löwdin's projections of the states", "program": "our DFT code", "known_error": "In our tests on 61 crystals, our DFT code and VASP agreed within 0.05 eV on a centre and 1 point on a share nine times in ten, but another choice of orbitals often changes a share by 10 to 60% of itself, and typically moves a centre by 0.1 eV, or by 0.3 for an early metal's d and 0.7 for a metal's p."}, "notes": ["Our DFT code projects the states on free atoms' orbitals, made orthogonal by Löwdin's method, and our own script averages over energy, so counts and shares are approximate.", "A shell's centre is the mean energy of the middle 80% of its filled states, over all its element's atoms, and its marks are the means around their 10% and 90% points. Its count includes its share of the bonds, so a formally empty shell has one too.", "Energies are from the Fermi level, and states are counted down to −12 eV, or −17 for Si 3p. A shell may have gaps between its marks, so its centre is a mean and needn't be a level. Weight in a distant band can pull a mark far out, and the centre too.", "Densities of states are of both spins, and are converged to about 5%, except beside narrow peaks and in dips. Those at the Fermi level are averaged over about 0.1 eV, so beside a steep edge they take in its tail.", "The rest of the states lies in shells that aren't named, such as most elements' outer s, or in no orbital, as between the atoms. Most metals' empty p shells aren't projected on, so their neighbours' counts and shares take in part of that weight.", "The empty d shell of Sr is projected on for the shares, and not for the counts.", "The d shell of Sr is wide enough to take in part of the neighbours' states, so its weight at the Fermi level can be too high.", "The remaining notes are on the crystal's structure and ground state.", "r²SCAN puts the magnetic metals Cr, Fe and Co too low in energy beside many of their compounds, so one that has been made can seem unstable, most of all where that element is among its competing phases."], "structure": {"cell": {"a": 6.115, "c": 8.249}, "sites": [["Sr", "2a", 0, 0, 0], ["Co", "8i", 0.1661, 0.1661, 0.4088], ["Si", "4c", 0, 0.5, 0], ["Si", "8i", 0.1845, 0.1845, 0.6913]], "relaxed_in": "r²SCAN", "starting_structure": "a calculated one from the Alexandria database"}, "values": {"filled_shells": {"Co 3d": {"electrons_per_atom": 8.1, "centre_eV": -2.39, "lower_mark_eV": -4.6, "upper_mark_eV": -1.2}, "Si 3p": {"electrons_per_atom": 2.8, "centre_eV": -4.01, "lower_mark_eV": -8.3, "upper_mark_eV": -1.4}}, "states_at_the_fermi_level_per_eV_per_atom": 0.36, "mean_states_per_eV_per_atom_in_ranges_from_the_fermi_level": {"−1.5 to 0 eV": 0.51, "−0.3 to 0 eV": 0.34, "0 to 0.3 eV": 0.39, "0 to 1.5 eV": 0.42}, "shares_at_the_fermi_level_percent": {"Co 3d": 64, "Si 3p": 28, "Sr 4d": 4, "the rest": 4}, "states_at_the_fermi_level_per_eV_per_atom_of_its_element": {"Sr 4d": 0.15, "Co 3d": 0.63, "Si 3p": 0.18}}, "ground_state": {"method": "r²SCAN", "program": "our DFT code", "energy_above_hull_meV_per_atom": 163, "magnetic_order": "none"}, "notes_on_the_results": {"notes": ["Within 1.5 eV of the Fermi level the density of states, per eV and atom and averaged over about 0.1 eV, is highest (1.58) at the lower end of that range. Unaveraged, it is under 0.002, as in a gap or a very light band, from about −0.88 to −0.58 eV."]}, "run_times": {"this_property": ["Our DFT code, r²SCAN single point with density of states, 2 runs (11 atoms, 8×8×8 k-mesh, 15×15×15 k-mesh for the density of states): 49 to 72 s each on 16 vCPUs (Intel Xeon).", "Of these, the runs added for the analysis of the shells (methods run: r²SCAN) used 19 vCPU-minutes.", "Of these, the runs added for the analysis of the Fermi level (methods run: r²SCAN) used 13 vCPU-minutes.", "A calculation may also rest on runs that weren't added for it."]}}